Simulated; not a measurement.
{"material": "amorphous SiO₂/largely crystalline HfO₂ with an oxide layer of 75% Sr and 25% Ge", "family": "dipole layers between amorphous silica and largely crystalline hafnia", "design": {"dopant": "Ge", "codopant": "Sr", "share": 75}, "added_cations_1e14_per_cm2": {"Ge": 1.81, "Sr": 5.44}, "method": "Learned potentials made this structure. NEP89 quenched the two films, and PET-MAD relaxed them, and then, with every mass set to 25 u, melted the middle of the stack at 5000 K, held it at 3200 K for 4.5 ps, cooled it to 1400 K in 9 ps and then to 100 K, and relaxed it. r²SCAN at 500 eV (PAW, Γ point, dipole correction) then relaxed it for up to 12 steps, towards 0.12 eV/Å. Atoms tagged 0 stayed where the potentials put them, and those tagged 2 moved as one body. The undoped stacks' and crystalline oxides' values were calculated beforehand in the DFT code, with the same PAW files. A threshold shift is the vacuum step of a blank, which is the same stack with a layer of HfO₂, less this stack's.", "check_against_measurements": "This method missed its check: for six elements, differences between mean shifts were 0.32 V off, where 0.25 was allowed and predicting no change gives 0.44. That supports a large change's direction, and not its size. The other quantities are unchecked. No measured shift was compared for Ge. Measured with Sr alone, in other stacks: the most negative of five caps of unknown dose (Kirsch et al., Applied Physics Letters, 2008), whose shifts were 0.25 to 0.6 V in size (Sivasubramani et al., VLSI Symposium 2007).", "limits": "There is no silicon channel, gate metal or fixed charge, and the layer was put at the interface by hand. The potentials have no explicit long-range electrostatics. PET-MAD's energies favour large dipoles more than r²SCAN's do, so it probably exaggerates differences between layers. The slab's free faces can set its gap. The melt's height is fixed by an assumed volume for each oxide, which the added thickness mostly repeats.", "note": "This is one small glass. Its step scatters from glass to glass by 0.6 to 1.2 V, depending on the layer, so only the mean of many is a prediction. A state's shares are as the DFT code divides it among the atoms, and another division would give other shares.", "zero_of_the_shifts": "The blank only adds HfO₂ to HfO₂, which should shift nothing, yet its vacuum step lies 0.26 ± 0.05 V from that of the stack with no layer, for an unknown cause. So the zero of these shifts is unsure by about that much, and those from the blank were mostly more negative than the measured ones.", "threshold_shift_of_all_cells_V": {"mean": -0.923, "standard_error": 0.083, "cells": 128, "mean_from_the_stack_with_no_layer": -0.659}, "r2SCAN": {"vacuum_step_hafnia_less_silica_eV": -1.284, "slab_gap_eV": 3.378, "highest_filled_state_shares": {"O": 0.88, "Si": 0.0, "Hf": 0.01, "Ge": 0.0, "Sr": 0.11}, "lowest_empty_state_shares": {"O": 0.42, "Si": 0.01, "Hf": 0.55, "Ge": 0.01, "Sr": 0.01}, "threshold_shift_V": 0.308, "largest_force_left_eV_per_angstrom": 0.11, "dopants": {"Ge": {"effective_coordination_number": 4.43, "oxygen_bond_angstrom": 1.81, "share_of_its_oxygens_on_Si": 0.38, "share_of_its_oxygens_on_Hf": 0.5}, "Sr": {"effective_coordination_number": 4.73, "oxygen_bond_angstrom": 2.498, "share_of_its_oxygens_on_Si": 0.45, "share_of_its_oxygens_on_Hf": 0.55}}, "Si_O_Si_bridges": 44, "oxygens_on_one_Si": 9, "O_O_bonds": 0}, "structure_from_the_learned_potentials": {"cell_angstrom": [10.5, 10.5, 29.0], "elements": "O O O O O O Si O Si Si Si O O O O O Si Si Si O O O O O O Si Si Si O O O Si O O O O Si O O O O Si O O O O Si Si O O Si Si O O Si O O O O O Si Si Si Si O O O Si O O O Si O O Hf O O Hf O Hf O O O Hf O Hf O O O O Hf O Hf Hf Hf Hf O O O O O O Hf O O O Hf O Hf O O O O Hf O O Hf Hf O O O Hf O O Hf O Hf O O O Hf Hf O O O Hf Hf O O O O Hf O O Ge Sr O O Sr O Sr O O O Sr O Ge O Sr O Sr O", "tags": "101110011011010001010010011000100001011110010000100011110011111001010101211122122221221112212111211211222111121122221212211221122111221221112221111111111111111111", "positions_angstrom": [[7.939, 2.756, 9.658], [5.072, 6.774, 6.439], [7.579, 5.676, 9.933], [1.332, 3.854, 11.848], [0.519, 10.055, 10.013], [7.881, 7.636, 6.102], [1.552, 8.604, 6.444], [5.18, 6.609, 10.055], [4.488, 5.189, 9.609], [4.148, 9.952, 6.277], [7.253, 9.933, 11.192], [2.202, 6.413, 12.118], [2.979, 3.093, 6.346], [2.367, 1.797, 13.967], [3.766, 5.393, 8.169], [9.77, 1.144, 8.534], [4.413, 2.364, 6.578], [3.983, 9.792, 11.287], [8.202, 1.289, 8.937], [3.559, 4.648, 10.805], [1.189, 4.68, 7.928], [5.832, 3.13, 6.27], [3.025, 8.533, 10.779], [2.469, 7.542, 7.309], [9.342, 5.638, 5.381], [1.782, 7.486, 10.987], [2.173, 0.278, 13.577], [9.357, 4.074, 5.827], [6.7, 7.83, 8.293], [0.802, 9.751, 7.308], [1.219, 6.746, 9.653], [0.252, 5.694, 8.789], [4.373, 0.968, 5.729], [9.897, 6.681, 7.789], [2.63, 5.498, 5.846], [9.478, 2.701, 12.001], [3.447, 0.871, 8.731], [5.665, 4.093, 9.391], [8.917, 9.75, 11.778], [3.224, 4.606, 13.598], [9.757, 5.128, 12.736], [7.42, 2.819, 6.55], [1.883, 1.278, 8.548], [1.69, 9.666, 17.653], [0.444, 3.66, 5.74], [4.423, 2.023, 8.166], [1.805, 4.212, 6.471], [0.62, 0.262, 8.547], [7.378, 8.161, 10.781], [3.784, 10.035, 7.869], [9.432, 7.019, 6.248], [6.34, 7.835, 6.716], [3.452, 10.163, 12.774], [10.101, 4.76, 10.009], [6.714, 7.096, 9.753], [0.493, 8.206, 11.719], [8.34, 2.939, 5.141], [7.462, 1.465, 7.483], [5.585, 9.609, 11.386], [3.709, 0.539, 10.282], [2.628, 4.829, 12.139], [10.244, 4.172, 11.575], [2.17, 0.208, 16.409], [3.541, 6.37, 6.894], [8.438, 3.956, 7.226], [7.523, 0.082, 9.714], [2.795, 9.296, 5.572], [7.1, 4.078, 10.132], [5.598, 9.187, 6.152], [6.927, 3.804, 11.739], [0.24, 7.899, 5.705], [0.014, 9.765, 11.525], [7.782, 3.108, 21.84], [0.432, 3.201, 18.307], [2.338, 6.626, 19.706], [1.078, 6.831, 17.891], [7.782, 10.109, 21.841], [3.944, 1.354, 22.338], [3.612, 0.945, 16.581], [1.278, 6.603, 23.433], [7.826, 1.356, 23.798], [10.31, 6.605, 22.039], [10.309, 3.105, 22.041], [7.607, 2.905, 19.747], [2.573, 4.854, 23.809], [1.279, 3.103, 23.433], [1.12, 5.005, 19.66], [5.895, 8.492, 16.737], [6.514, 0.982, 19.342], [7.826, 4.856, 23.796], [6.533, 3.103, 23.427], [3.732, 8.272, 20.237], [9.196, 4.854, 22.325], [2.058, 3.081, 19.654], [4.675, 4.856, 18.257], [7.873, 10.117, 19.758], [0.132, 1.354, 23.854], [8.536, 4.785, 20.067], [9.044, 6.785, 18.057], [5.386, 1.353, 23.859], [3.654, 6.71, 18.101], [6.173, 2.031, 16.572], [1.279, 10.103, 23.433], [0.132, 4.855, 23.855], [2.532, 6.607, 21.852], [3.394, 3.166, 18.15], [10.141, 1.405, 17.871], [7.12, 0.847, 12.248], [4.832, 1.564, 18.208], [10.308, 10.103, 22.042], [6.648, 8.491, 19.696], [4.299, 10.079, 18.565], [5.057, 10.104, 22.046], [6.532, 6.602, 23.427], [2.573, 1.357, 23.81], [5.385, 8.352, 23.858], [5.087, 8.204, 18.45], [9.196, 1.354, 22.326], [1.199, 1.136, 19.425], [2.531, 3.108, 21.85], [7.783, 6.607, 21.84], [7.825, 6.673, 19.693], [8.587, 4.343, 16.245], [2.574, 8.356, 23.807], [3.945, 8.353, 22.336], [9.119, 8.315, 20.173], [10.43, 5.059, 17.694], [5.386, 4.853, 23.858], [7.825, 8.355, 23.795], [8.972, 1.346, 20.232], [2.589, 10.118, 19.697], [10.457, 8.38, 18.476], [0.131, 8.352, 23.855], [5.057, 3.103, 22.046], [6.225, 6.201, 18.607], [6.533, 10.102, 23.428], [9.196, 8.353, 22.325], [5.857, 3.394, 18.987], [3.652, 1.454, 20.152], [4.797, 4.947, 16.291], [5.057, 6.603, 22.044], [3.944, 4.853, 22.337], [2.531, 10.11, 21.851], [3.655, 4.956, 20.161], [7.766, 2.472, 12.567], [7.13, 6.383, 16.068], [7.939, 7.955, 14.586], [0.803, 0.102, 12.666], [2.798, 6.237, 15.583], [2.085, 9.873, 14.983], [8.775, 7.21, 12.6], [7.297, 2.744, 14.253], [0.999, 1.326, 16.416], [9.196, 10.016, 18.147], [4.43, 2.867, 14.816], [8.442, 2.578, 18.019], [7.818, 2.723, 16.168], [9.005, 1.425, 15.927], [0.343, 3.095, 14.53], [0.93, 4.884, 16.081], [7.241, 9.994, 15.302], [1.235, 8.458, 19.955]]}, "structure_after_r2SCAN": {"cell_angstrom": [10.5, 10.5, 29.0], "elements": "O O O O O O Si O Si Si Si O O O O O Si Si Si O O O O O O Si Si Si O O O Si O O O O Si O O O O Si O O O O Si Si O O Si Si O O Si O O O O O Si Si Si Si O O O Si O O O Si O O Hf O O Hf O Hf O O O Hf O Hf O O O O Hf O Hf Hf Hf Hf O O O O O O Hf O O O Hf O Hf O O O O Hf O O Hf Hf O O O Hf O O Hf O Hf O O O Hf Hf O O O Hf Hf O O O O Hf O O Ge Sr O O Sr O Sr O O O Sr O Ge O Sr O Sr O", "tags": "101110011011010001010010011000100001011110010000100011110011111001010101211122122221221112212111211211222111121122221212211221122111221221112221111111111111111111", "positions_angstrom": [[7.988, 2.749, 9.632], [5.072, 6.774, 6.439], [7.649, 5.674, 9.872], [1.397, 3.754, 11.637], [0.554, 9.982, 9.959], [7.881, 7.636, 6.102], [1.552, 8.604, 6.444], [5.246, 6.542, 10.06], [4.568, 5.141, 9.546], [4.148, 9.952, 6.277], [7.329, 9.873, 11.14], [2.321, 6.317, 11.965], [2.979, 3.093, 6.346], [2.599, 1.646, 13.723], [3.766, 5.393, 8.169], [9.77, 1.144, 8.534], [4.413, 2.364, 6.578], [4.061, 9.682, 11.142], [8.202, 1.289, 8.937], [3.677, 4.496, 10.705], [1.189, 4.68, 7.928], [5.832, 3.13, 6.27], [3.133, 8.436, 10.557], [2.469, 7.542, 7.309], [9.342, 5.638, 5.381], [1.88, 7.449, 10.904], [2.282, 0.142, 13.39], [9.357, 4.074, 5.827], [6.7, 7.83, 8.293], [0.802, 9.751, 7.308], [1.206, 6.745, 9.616], [0.252, 5.694, 8.789], [4.373, 0.968, 5.729], [9.897, 6.681, 7.789], [2.63, 5.498, 5.846], [9.52, 2.636, 11.87], [3.447, 0.871, 8.731], [5.769, 4.099, 9.228], [8.991, 9.685, 11.718], [3.236, 4.464, 13.445], [9.898, 5.02, 12.693], [7.42, 2.819, 6.55], [1.883, 1.278, 8.548], [1.757, 9.534, 17.352], [0.444, 3.66, 5.74], [4.423, 2.023, 8.166], [1.805, 4.212, 6.471], [0.62, 0.262, 8.547], [7.444, 8.119, 10.756], [3.784, 10.035, 7.869], [9.432, 7.019, 6.248], [6.34, 7.835, 6.716], [3.487, 9.879, 12.63], [10.084, 4.744, 9.966], [6.757, 7.072, 9.733], [0.66, 8.2, 11.719], [8.34, 2.939, 5.141], [7.462, 1.465, 7.483], [5.657, 9.566, 11.271], [3.733, 0.513, 10.268], [2.69, 4.713, 11.982], [10.303, 4.093, 11.485], [2.256, 0.072, 16.136], [3.541, 6.37, 6.894], [8.438, 3.956, 7.226], [7.57, 0.04, 9.669], [2.795, 9.296, 5.572], [7.158, 4.086, 10.047], [5.598, 9.187, 6.152], [6.954, 3.795, 11.641], [0.24, 7.899, 5.705], [0.082, 9.722, 11.477], [7.826, 2.962, 21.448], [0.46, 3.076, 17.953], [2.376, 6.498, 19.317], [1.122, 6.721, 17.513], [7.825, 9.963, 21.449], [3.987, 1.208, 21.946], [3.702, 0.783, 16.276], [1.322, 6.457, 23.041], [7.87, 1.21, 23.406], [10.354, 6.459, 21.647], [10.353, 2.959, 21.649], [7.655, 2.766, 19.378], [2.617, 4.708, 23.417], [1.322, 2.957, 23.041], [1.163, 4.882, 19.281], [5.965, 8.368, 16.397], [6.565, 0.847, 19.017], [7.869, 4.71, 23.404], [6.576, 2.957, 23.035], [3.778, 8.113, 19.854], [9.239, 4.708, 21.933], [2.12, 2.971, 19.265], [4.727, 4.718, 17.884], [7.926, 9.978, 19.37], [0.176, 1.208, 23.461], [8.593, 4.644, 19.668], [9.086, 6.68, 17.686], [5.43, 1.207, 23.467], [3.697, 6.566, 17.713], [6.279, 1.864, 16.271], [1.322, 9.957, 23.041], [0.175, 4.709, 23.463], [2.576, 6.461, 21.46], [3.449, 3.035, 17.76], [10.223, 1.272, 17.551], [7.199, 0.799, 12.184], [4.904, 1.422, 17.874], [10.352, 9.957, 21.65], [6.712, 8.354, 19.313], [4.382, 9.927, 18.243], [5.1, 9.958, 21.654], [6.576, 6.456, 23.034], [2.617, 1.211, 23.418], [5.429, 8.206, 23.466], [5.141, 8.049, 18.085], [9.24, 1.208, 21.934], [1.271, 1.013, 19.065], [2.574, 2.962, 21.458], [7.827, 6.461, 21.448], [7.881, 6.538, 19.304], [8.654, 4.273, 16.089], [2.617, 8.21, 23.415], [3.989, 8.207, 21.944], [9.175, 8.192, 19.791], [10.452, 4.934, 17.326], [5.429, 4.707, 23.466], [7.868, 8.209, 23.403], [9.047, 1.188, 19.843], [2.652, 9.974, 19.331], [10.506, 8.252, 18.102], [0.175, 8.206, 23.463], [5.1, 2.957, 21.654], [6.267, 6.065, 18.251], [6.576, 9.956, 23.036], [9.24, 8.207, 21.933], [5.917, 3.267, 18.627], [3.71, 1.325, 19.772], [4.905, 4.824, 15.936], [5.101, 6.457, 21.652], [3.987, 4.707, 21.945], [2.574, 9.964, 21.459], [3.691, 4.807, 19.776], [7.816, 2.446, 12.434], [7.16, 6.24, 15.716], [8.11, 7.856, 14.372], [0.856, 0.127, 12.558], [2.826, 6.145, 15.26], [2.129, 9.706, 14.748], [8.953, 7.106, 12.446], [7.324, 2.839, 14.07], [1.104, 1.196, 16.113], [9.216, 9.874, 17.716], [4.596, 2.755, 14.534], [8.484, 2.358, 17.673], [7.912, 2.634, 15.878], [9.15, 1.409, 15.523], [0.548, 2.892, 14.276], [1.01, 4.729, 15.765], [7.486, 9.876, 15.173], [1.277, 8.315, 19.594]]}, "run_times": ["melt and quench of 2 cells with the learned potential PET-MAD, 64 runs (162 atoms): 2,434 to 6,188 s each on 4 vCPUs (AMD EPYC, Intel Xeon).", "r²SCAN relaxation, 128 runs (162 atoms): 106 to 1,242 s each on 16 vCPUs (AMD EPYC, Intel Xeon).", "HSE06 single point, 4 runs (162 atoms): 413 to 866 s each on 16 vCPUs (AMD EPYC, Intel Xeon)."]}